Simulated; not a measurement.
{"material": "Hf₂Cu on SiGe(110)", "family": "metallic compounds on silicon and germanium", "design": {"semiconductor": "SiGe", "face": "(110)", "contact": "Hf2Cu"}, "name": "Hf₂Cu on SiGe(110)", "semiconductor": "SiGe", "semiconductor_face": "(110)", "contact": "Hf2Cu", "contact_structure": "relaxed from COD 1524980", "contact_space_group": "I4/mmm", "spin": "none, so any magnetic order is left out", "terminating_element": null, "segregated_element": null, "method": "Periodic cells of alternating semiconductor and contact, each with two interfaces and its own orientation of the contact, which takes the strain. The learned potential PET-MAD chose each cell's endings and arrangement. Our DFT code then relaxed all but the semiconductor's middle in r²SCAN (PAW, 480 eV). A barrier joins r²SCAN's Fermi level to the bulk's HSE06 band edges through the electrostatic potential in that middle, with spin–orbit coupling in the valence edge. It and the interface energy are means of the cell's two interfaces. The interface energy is against the bulk semiconductor and the strained contact, whose strain energy is the learned potential's, at the chemical potentials given, and against the pure element for any added atoms. A relaxation has settled once its forces are under 0.12 eV/Å and the next step promises under 0.03 eV, or once they are under 0.35 eV/Å and two steps have gained under 0.03 eV.", "check_against_measurements": {"summary": "This method failed its comparison with measurements on such contacts. Against published barriers of 12 compound contacts on Si and Ge, half of them sputtered nitrides and most with one reading, it was 0.30 eV off (root mean square). The difference between two contacts was 0.36 eV off, which is worse than the 0.26 eV of predicting none, and had the right sign in only 7 of 18 pairs that differ by 0.2 eV or more. Three of the nitrides, including the worst miss, had an amorphous layer at the interface, which the calculation lacks, but it fails without them too. SiGe and interface energies are unchecked. So these values are this method's, and aren't known to be a real contact's.", "properties": {}}, "notes": ["every interface is clean and at 0 K; the search lets the outer 3 to 4 Å of each crystal mix, which for a reactive metal can take up most or all of the contact, as that may be only 11 Å thick", "the search is short and can miss the lowest arrangement, and the barriers have no image lowering or band bending", "the k-mesh is shifted to leave out the zone's centre, so states at a band's very edge aren't sampled; a negative barrier means that the Fermi level lies in the band, and its size is rough", "VASP supplied the band edges' small steps from the k-mesh to the true extrema, and the spin–orbit shift", "SiGe is an ordered crystal, which stands for the alloy with equal parts"], "caution": "Some of these results are doubtful; see the notes after them.", "electron_barrier_eV": 0.59, "hole_barrier_eV": 0.45, "hse06_band_gap_eV": 1.03, "interface_energy_J_per_m2": -0.07, "values_are": "means over the cells", "cells_without_a_result": 0, "barrier_standard_error_eV": 0.08, "barrier_standard_error_is": "from the 0.14 eV by which such a contact's cells usually scatter", "chemical_potentials_against_the_elements_eV": {"Si": 0.01, "Ge": 0.01, "Hf": -0.11, "Cu": -0.24}, "cells": [{"contact_face": "(101)", "contact_strains_percent": [-0.7, -4.3], "area_angstrom2": 87.0, "formula": "Cu21Ge53Hf52Si52", "electron_barrier_eV": 0.5, "hole_barrier_eV": 0.54, "interface_energy_J_per_m2": -0.26, "rough_electron_barriers_at_the_semiconductors_upper_and_lower_faces_from_the_field_in_its_middle_eV": [0.56, 0.43], "depth_of_the_deepest_atom_whose_bonding_differs_from_the_bulks_angstrom": 3.7, "k_mesh": [4, 4, 1], "largest_force_eV_per_angstrom": 0.115, "relaxation_settled": true, "thickest_mixed_layer_angstrom": 4.2, "contact_atoms": 73, "contact_atoms_over_3.6_angstrom_from_the_semiconductors": 33, "structure_from_the_learned_potential": {"lattice_angstrom": [[7.841, 5.545, 0.0], [-7.841, 5.545, 0.0], [-3.127, 2.688, 40.168]], "species": ["Hf", "Hf", "Hf", "Hf", "Hf", "Cu", "Cu", "Cu", "Cu", "Cu", "Hf", "Si", "Hf", "Hf", "Si", "Hf", "Hf", "Si", "Hf", "Ge", "Hf", "Si", "Hf", "Hf", "Ge", "Ge", "Ge", "Ge", "Hf", "Hf", "Ge", "Si", "Si", "Ge", "Ge", "Si", "Si", "Ge", "Si", "Ge", "Ge", "Si", "Si", "Ge", "Si", "Ge", "Si", "Si", "Si", "Si", "Ge", "Ge", "Ge", "Ge", "Si", "Si", "Si", "Si", "Ge", "Ge", "Ge", "Ge", "Si", "Si", "Si", "Si", "Ge", "Ge", "Ge", "Ge", "Si", "Si", "Si", "Si", "Ge", "Ge", "Ge", "Ge", "Si", "Si", "Si", "Si", "Ge", "Ge", "Ge", "Ge", "Si", "Si", "Si", "Si", "Ge", "Ge", "Ge", "Ge", "Si", "Si", "Si", "Si", "Ge", "Ge", "Ge", "Ge", "Si", "Ge", "Si", "Ge", "Si", "Si", "Ge", "Ge", "Ge", "Ge", "Si", "Ge", "Ge", "Si", "Si", "Si", "Hf", "Hf", "Si", "Cu", "Ge", "Si", "Ge", "Hf", "Hf", "Hf", "Si", "Hf", "Si", "Ge", "Hf", "Hf", "Hf", "Ge", "Hf", "Hf", "Cu", "Cu", "Cu", "Cu", "Cu", "Hf", "Hf", "Hf", "Hf", "Hf", "Hf", "Hf", "Hf", "Hf", "Hf", "Cu", "Cu", "Cu", "Cu", "Cu", "Hf", "Hf", "Hf", "Hf", "Hf", "Hf", "Hf", "Hf", "Hf", "Hf", "Cu", "Cu", "Cu", "Cu", "Cu", "Hf", "Hf", "Hf", "Hf", "Hf"], "cartesian_positions_angstrom": [[-0.059, 9.64, -16.901], [1.444, 4.115, -16.618], [-4.879, 3.996, -16.571], [-1.745, 4.06, -16.493], [4.675, 4.155, -16.278], [3.296, 6.371, -15.474], [6.011, 6.537, -15.32], [-0.176, 5.92, -15.19], [-3.7, 5.84, -15.136], [-6.44, 5.654, -14.811], [1.211, 8.171, -14.528], [-0.855, 10.192, -14.474], [2.856, 2.592, -14.288], [-1.959, 7.807, -14.191], [1.829, 5.237, -14.181], [-3.316, 2.72, -14.104], [-0.107, 3.204, -14.035], [-1.956, 5.115, -13.83], [4.488, 4.882, -12.902], [-1.384, 1.142, -12.689], [-4.548, 5.072, -12.616], [1.255, 1.257, -12.614], [0.005, 6.282, -12.231], [0.226, 9.767, -12.095], [1.825, 4.196, -12.067], [2.407, 8.034, -12.096], [-2.137, 3.912, -11.688], [-1.928, 8.402, -11.524], [3.326, 2.461, -10.77], [0.082, 2.861, -10.486], [-6.194, 5.945, -10.321], [3.879, 5.414, -10.07], [-3.806, 5.31, -10.014], [1.992, 6.928, -9.86], [5.788, 6.848, -9.787], [-0.464, 10.626, -9.702], [-0.048, 5.546, -9.677], [-2.042, 6.928, -9.562], [2.015, 2.761, -8.124], [3.919, 4.219, -7.912], [-3.911, 4.137, -7.899], [1.978, 8.298, -7.887], [-1.944, 2.75, -7.842], [0.047, 4.135, -7.752], [-2.01, 8.334, -7.658], [-0.004, 9.603, -7.654], [-3.964, 5.517, -5.917], [0.034, 0.04, -5.842], [0.014, 5.572, -5.845], [3.924, 5.547, -5.9], [1.988, 6.941, -5.899], [-2.003, 6.87, -5.81], [5.891, 6.922, -5.869], [-5.864, 6.992, -6.001], [-1.96, 8.317, -3.921], [1.96, 2.772, -3.921], [1.96, 8.317, -3.921], [-1.96, 2.772, -3.921], [-3.921, 4.158, -3.921], [0.0, 9.703, -3.921], [0.0, 4.158, -3.921], [3.921, 4.158, -3.921], [0.0, 0.0, -1.96], [3.921, 5.545, -1.96], [-3.921, 5.545, -1.96], [0.0, 5.545, -1.96], [-1.96, 6.931, -1.96], [-5.881, 6.931, -1.96], [1.96, 6.931, -1.96], [5.881, 6.931, -1.96], [1.96, 2.772, 0.0], [-1.96, 2.772, 0.0], [-1.96, 8.317, 0.0], [1.96, 8.317, 0.0], [0.0, 9.703, 0.0], [3.921, 4.158, 0.0], [-3.921, 4.158, 0.0], [0.0, 4.158, 0.0], [3.921, 5.545, 1.96], [0.0, 5.545, 1.96], [-7.841, 5.545, 1.96], [-3.921, 5.545, 1.96], [-5.881, 6.931, 1.96], [5.881, 6.931, 1.96], [-1.96, 6.931, 1.96], [1.96, 6.931, 1.96], [-1.96, 2.772, 3.921], [1.96, 8.317, 3.921], [1.96, 2.772, 3.921], [-1.96, 8.317, 3.921], [3.921, 4.158, 3.921], [0.0, 4.158, 3.921], [0.0, 9.703, 3.921], [-3.921, 4.158, 3.921], [-0.0, 5.523, 5.909], [-3.913, 5.548, 5.883], [3.927, 5.564, 5.87], [-0.028, -0.036, 5.936], [5.891, 6.948, 5.9], [1.944, 6.932, 5.878], [-5.903, 6.885, 5.83], [-1.942, 6.926, 5.892], [1.949, 2.776, 7.73], [3.957, 4.072, 7.75], [1.92, 8.371, 7.813], [-3.938, 4.178, 7.856], [-1.966, 2.798, 7.871], [-1.93, 8.254, 7.904], [0.003, 4.181, 7.919], [-0.05, 9.744, 7.991], [-5.791, 6.92, 9.62], [2.097, 6.931, 9.672], [3.917, 5.387, 9.721], [-2.029, 1.494, 9.881], [-1.978, 6.957, 9.944], [-0.003, 5.595, 9.938], [-3.854, 5.375, 9.976], [7.741, 5.561, 10.082], [4.065, 2.956, 11.416], [-3.874, 2.978, 11.46], [1.417, 2.919, 11.473], [4.792, 5.634, 11.815], [-0.467, 4.39, 11.959], [-1.146, 9.804, 12.045], [1.164, 8.552, 12.087], [-6.014, 5.723, 12.077], [2.15, 5.858, 12.153], [-0.783, 1.482, 12.619], [-3.352, 5.398, 12.609], [-1.341, 7.192, 12.906], [4.466, 7.078, 13.701], [-4.275, 7.338, 13.848], [1.462, 3.615, 14.091], [-1.858, 3.764, 14.212], [4.768, 4.226, 14.183], [0.933, 7.181, 14.348], [-4.915, 3.734, 14.338], [0.005, 9.81, 14.5], [-6.361, 6.376, 14.854], [2.891, 6.028, 15.119], [6.24, 6.342, 15.208], [-3.042, 5.85, 15.292], [-0.358, 5.563, 15.44], [-1.593, 7.95, 16.35], [-0.053, 2.517, 16.443], [-3.334, 2.394, 16.555], [3.091, 2.472, 16.497], [1.434, 8.044, 16.795], [4.668, 4.89, 17.33], [-0.125, 10.55, 17.413], [1.523, 4.934, 17.309], [-4.849, 4.947, 17.333], [-1.745, 4.85, 17.493], [-3.251, 6.885, 18.577], [-0.081, 6.705, 18.677], [1.518, 1.338, 18.621], [3.008, 6.777, 18.686], [-1.664, 1.526, 18.529], [-3.322, 3.396, 19.624], [-0.038, 3.46, 19.506], [1.446, 9.057, 19.569], [3.054, 3.453, 19.494], [-1.6, 8.88, 19.472], [4.662, 5.711, 20.49], [-0.135, 0.304, 20.561], [1.501, 5.762, 20.702], [-4.762, 5.832, 20.628], [-1.674, 5.726, 20.655], [-3.288, 7.937, 21.47], [0.021, 7.789, 21.609], [1.472, 2.394, 21.543], [2.919, 7.849, 21.525], [-1.547, 2.506, 21.479], [-3.188, 4.31, 22.915], [-0.066, 4.319, 22.899], [1.491, 9.873, 22.626], [3.068, 4.28, 22.826], [-1.656, 9.786, 22.65]]}, "structure_relaxed_in_r2scan": {"lattice_angstrom": [[7.841, 5.545, 0.0], [-7.841, 5.545, 0.0], [-3.2, 2.632, 40.13]], "species": ["Hf", "Hf", "Hf", "Hf", "Hf", "Cu", "Cu", "Cu", "Cu", "Cu", "Hf", "Si", "Hf", "Hf", "Si", "Hf", "Hf", "Si", "Hf", "Ge", "Hf", "Si", "Hf", "Hf", "Ge", "Ge", "Ge", "Ge", "Hf", "Hf", "Ge", "Si", "Si", "Ge", "Ge", "Si", "Si", "Ge", "Si", "Ge", "Ge", "Si", "Si", "Ge", "Si", "Ge", "Si", "Si", "Si", "Si", "Ge", "Ge", "Ge", "Ge", "Si", "Si", "Si", "Si", "Ge", "Ge", "Ge", "Ge", "Si", "Si", "Si", "Si", "Ge", "Ge", "Ge", "Ge", "Si", "Si", "Si", "Si", "Ge", "Ge", "Ge", "Ge", "Si", "Si", "Si", "Si", "Ge", "Ge", "Ge", "Ge", "Si", "Si", "Si", "Si", "Ge", "Ge", "Ge", "Ge", "Si", "Si", "Si", "Si", "Ge", "Ge", "Ge", "Ge", "Si", "Ge", "Si", "Ge", "Si", "Si", "Ge", "Ge", "Ge", "Ge", "Si", "Ge", "Ge", "Si", "Si", "Si", "Hf", "Hf", "Si", "Cu", "Ge", "Si", "Ge", "Hf", "Hf", "Hf", "Si", "Hf", "Si", "Ge", "Hf", "Hf", "Hf", "Ge", "Hf", "Hf", "Cu", "Cu", "Cu", "Cu", "Cu", "Hf", "Hf", "Hf", "Hf", "Hf", "Hf", "Hf", "Hf", "Hf", "Hf", "Cu", "Cu", "Cu", "Cu", "Cu", "Hf", "Hf", "Hf", "Hf", "Hf", "Hf", "Hf", "Hf", "Hf", "Hf", "Cu", "Cu", "Cu", "Cu", "Cu", "Hf", "Hf", "Hf", "Hf", "Hf"], "cartesian_positions_angstrom": [[-0.015, 9.638, -16.898], [1.504, 4.124, -16.551], [-4.829, 3.988, -16.562], [-1.698, 4.068, -16.441], [4.71, 4.155, -16.296], [3.33, 6.357, -15.441], [6.01, 6.531, -15.265], [-0.112, 5.924, -15.152], [-3.693, 5.824, -15.071], [-6.364, 5.549, -14.764], [1.291, 8.162, -14.485], [-0.816, 10.172, -14.476], [2.865, 2.548, -14.235], [-1.932, 7.797, -14.268], [1.872, 5.259, -14.082], [-3.28, 2.73, -14.046], [-0.089, 3.207, -13.982], [-1.927, 5.153, -13.786], [4.457, 4.854, -12.868], [-1.36, 1.074, -12.668], [-4.546, 5.101, -12.59], [1.216, 1.235, -12.626], [0.006, 6.319, -12.225], [0.18, 9.739, -12.075], [1.758, 4.092, -12.0], [2.43, 8.101, -12.007], [-2.082, 3.969, -11.664], [-1.989, 8.323, -11.591], [3.313, 2.453, -10.64], [-0.008, 2.81, -10.318], [-6.219, 5.955, -10.342], [3.832, 5.374, -10.03], [-3.78, 5.315, -10.004], [1.984, 6.912, -9.834], [5.713, 6.836, -9.827], [-0.478, 10.669, -9.688], [-0.046, 5.542, -9.688], [-2.017, 6.912, -9.562], [1.996, 2.764, -8.088], [3.894, 4.22, -7.868], [-3.935, 4.139, -7.897], [1.965, 8.283, -7.862], [-1.97, 2.749, -7.854], [0.03, 4.155, -7.732], [-2.016, 8.343, -7.672], [-0.009, 9.608, -7.665], [-3.973, 5.521, -5.913], [0.027, 0.03, -5.842], [-0.004, 5.589, -5.828], [3.928, 5.565, -5.877], [1.979, 6.939, -5.884], [-2.02, 6.878, -5.819], [5.898, 6.936, -5.875], [-5.881, 6.992, -5.992], [-1.96, 8.317, -3.921], [1.96, 2.772, -3.921], [1.96, 8.317, -3.921], [-1.96, 2.772, -3.921], [-3.921, 4.158, -3.921], [0.0, 9.703, -3.921], [0.0, 4.158, -3.921], [3.921, 4.158, -3.921], [0.0, 0.0, -1.96], [3.921, 5.545, -1.96], [-3.921, 5.545, -1.96], [0.0, 5.545, -1.96], [-1.96, 6.931, -1.96], [-5.881, 6.931, -1.96], [1.96, 6.931, -1.96], [5.881, 6.931, -1.96], [1.96, 2.772, 0.0], [-1.96, 2.772, 0.0], [-1.96, 8.317, 0.0], [1.96, 8.317, 0.0], [0.0, 9.703, 0.0], [3.921, 4.158, 0.0], [-3.921, 4.158, 0.0], [0.0, 4.158, 0.0], [3.921, 5.545, 1.96], [0.0, 5.545, 1.96], [-7.841, 5.545, 1.96], [-3.921, 5.545, 1.96], [-5.881, 6.931, 1.96], [5.881, 6.931, 1.96], [-1.96, 6.931, 1.96], [1.96, 6.931, 1.96], [-1.96, 2.772, 3.921], [1.96, 8.317, 3.921], [1.96, 2.772, 3.921], [-1.96, 8.317, 3.921], [3.921, 4.158, 3.921], [0.0, 4.158, 3.921], [0.0, 9.703, 3.921], [-3.921, 4.158, 3.921], [-0.0, 5.521, 5.893], [-3.919, 5.562, 5.853], [3.925, 5.544, 5.883], [-0.031, -0.019, 5.911], [5.88, 6.943, 5.897], [1.946, 6.916, 5.864], [-5.908, 6.903, 5.848], [-1.943, 6.918, 5.877], [1.94, 2.77, 7.775], [3.952, 4.058, 7.787], [1.929, 8.393, 7.75], [-3.934, 4.19, 7.802], [-1.977, 2.79, 7.864], [-1.95, 8.224, 7.89], [-0.015, 4.182, 7.905], [-0.066, 9.722, 7.926], [-5.79, 6.843, 9.634], [2.112, 6.99, 9.621], [3.954, 5.454, 9.708], [-1.984, 1.476, 9.884], [-2.001, 6.928, 9.947], [-0.034, 5.575, 9.899], [-3.836, 5.302, 9.942], [7.706, 5.432, 10.028], [4.133, 3.11, 11.311], [-3.605, 3.065, 11.575], [1.486, 2.853, 11.619], [4.735, 5.75, 11.902], [-0.548, 4.24, 11.903], [-1.18, 9.861, 11.981], [1.332, 8.516, 12.038], [-5.961, 5.657, 12.021], [2.046, 5.702, 11.87], [-0.734, 1.49, 12.654], [-3.307, 5.487, 12.738], [-1.319, 7.263, 12.961], [4.582, 7.143, 13.812], [-4.475, 7.462, 13.728], [1.4, 3.935, 14.206], [-1.838, 3.871, 14.344], [4.834, 4.196, 14.151], [1.189, 7.077, 14.178], [-4.825, 3.837, 14.396], [0.061, 9.712, 14.413], [-6.496, 6.455, 14.81], [3.062, 6.038, 15.256], [6.359, 6.336, 15.234], [-2.998, 6.112, 15.167], [-0.35, 5.828, 15.488], [-1.628, 8.076, 16.438], [-0.043, 2.597, 16.499], [-3.276, 2.446, 16.599], [3.078, 2.512, 16.457], [1.432, 8.041, 16.71], [4.649, 4.94, 17.319], [-0.084, 10.577, 17.36], [1.513, 4.975, 17.403], [-4.829, 4.979, 17.357], [-1.751, 4.913, 17.449], [-3.229, 6.881, 18.666], [-0.119, 6.756, 18.648], [1.514, 1.37, 18.65], [2.976, 6.878, 18.721], [-1.634, 1.47, 18.555], [-3.289, 3.438, 19.607], [-0.065, 3.477, 19.534], [1.443, 9.054, 19.525], [3.057, 3.439, 19.468], [-1.621, 8.948, 19.446], [4.637, 5.705, 20.474], [-0.138, 0.267, 20.566], [1.498, 5.74, 20.702], [-4.782, 5.784, 20.642], [-1.668, 5.717, 20.683], [-3.27, 7.858, 21.403], [0.006, 7.788, 21.599], [1.464, 2.337, 21.509], [2.936, 7.87, 21.469], [-1.574, 2.47, 21.497], [-3.2, 4.27, 22.94], [-0.064, 4.279, 22.906], [1.473, 9.821, 22.616], [3.068, 4.221, 22.756], [-1.686, 9.734, 22.612]]}}, {"contact_face": "(101)", "contact_strains_percent": [1.4, -2.3], "area_angstrom2": 108.7, "formula": "Cu25Ge65Hf61Si64", "electron_barrier_eV": 0.63, "hole_barrier_eV": 0.4, "interface_energy_J_per_m2": -0.04, "rough_electron_barriers_at_the_semiconductors_upper_and_lower_faces_from_the_field_in_its_middle_eV": [0.76, 0.5], "depth_of_the_deepest_atom_whose_bonding_differs_from_the_bulks_angstrom": 3.9, "k_mesh": [4, 2, 1], "largest_force_eV_per_angstrom": 0.083, "relaxation_settled": true, "thickest_mixed_layer_angstrom": 4.3, "contact_atoms": 86, "contact_atoms_over_3.6_angstrom_from_the_semiconductors": 41, "structure_from_the_learned_potential": {"lattice_angstrom": [[-7.841, 5.545, 0.0], [-3.921, -11.089, 0.0], [-1.714, 2.026, 39.02]], "species": ["Hf", "Hf", "Hf", "Hf", "Hf", "Hf", "Cu", "Cu", "Cu", "Cu", "Cu", "Cu", "Hf", "Ge", "Hf", "Hf", "Hf", "Hf", "Si", "Si", "Si", "Hf", "Hf", "Hf", "Hf", "Si", "Ge", "Hf", "Ge", "Ge", "Ge", "Ge", "Si", "Si", "Hf", "Si", "Si", "Si", "Ge", "Hf", "Ge", "Ge", "Ge", "Si", "Ge", "Ge", "Si", "Ge", "Si", "Ge", "Si", "Si", "Ge", "Si", "Ge", "Si", "Si", "Si", "Si", "Si", "Ge", "Ge", "Ge", "Ge", "Ge", "Si", "Si", "Si", "Si", "Si", "Ge", "Ge", "Ge", "Ge", "Ge", "Si", "Si", "Si", "Si", "Si", "Ge", "Ge", "Ge", "Ge", "Ge", "Si", "Si", "Si", "Si", "Si", "Ge", "Ge", "Ge", "Ge", "Ge", "Si", "Si", "Si", "Si", "Si", "Ge", "Ge", "Ge", "Ge", "Ge", "Si", "Si", "Si", "Si", "Si", "Ge", "Ge", "Ge", "Ge", "Ge", "Si", "Si", "Si", "Si", "Si", "Ge", "Ge", "Ge", "Ge", "Ge", "Ge", "Si", "Ge", "Ge", "Si", "Si", "Si", "Si", "Ge", "Ge", "Si", "Ge", "Si", "Ge", "Si", "Ge", "Ge", "Ge", "Hf", "Si", "Hf", "Hf", "Ge", "Ge", "Ge", "Hf", "Si", "Ge", "Si", "Si", "Hf", "Hf", "Hf", "Si", "Si", "Cu", "Hf", "Hf", "Hf", "Hf", "Hf", "Hf", "Cu", "Cu", "Cu", "Cu", "Cu", "Cu", "Hf", "Hf", "Hf", "Hf", "Hf", "Hf", "Hf", "Hf", "Hf", "Hf", "Hf", "Hf", "Cu", "Cu", "Cu", "Cu", "Cu", "Cu", "Hf", "Hf", "Hf", "Hf", "Hf", "Hf", "Hf", "Hf", "Hf", "Hf", "Hf", "Hf", "Cu", "Cu", "Cu", "Cu", "Cu", "Cu", "Hf", "Hf", "Hf", "Hf", "Hf", "Hf"], "cartesian_positions_angstrom": [[-5.124, 0.079, -16.003], [-4.442, -7.36, -15.99], [-7.697, 2.233, -15.872], [-2.406, -1.666, -16.012], [-9.658, -3.563, -15.813], [-6.874, -5.229, -15.538], [-7.71, -0.239, -15.024], [-9.369, -6.201, -15.034], [-2.187, -4.322, -14.908], [-6.866, -7.991, -14.735], [-4.578, -9.686, -14.62], [-4.3, -5.326, -14.427], [-4.765, -2.667, -14.328], [-2.338, -6.812, -14.177], [-5.483, 2.23, -13.856], [-7.684, -2.618, -13.668], [-7.701, 4.487, -13.659], [-3.11, 0.134, -13.695], [-5.917, -0.358, -13.359], [-2.089, -2.506, -13.397], [-6.018, -4.682, -12.942], [-10.291, -3.703, -12.751], [-4.968, -7.195, -12.575], [-8.233, 1.027, -12.506], [-8.34, -6.179, -12.539], [-4.931, -10.019, -12.228], [-3.345, 2.417, -12.165], [-3.527, -4.246, -11.811], [-4.155, -1.58, -11.701], [-10.012, -1.224, -11.6], [-6.495, 2.994, -11.427], [-6.917, -1.392, -11.298], [-7.712, -3.855, -11.191], [-10.798, -5.726, -11.131], [-1.443, -1.344, -10.782], [-4.106, -0.167, -9.741], [-6.896, -6.136, -10.279], [-4.478, -6.126, -10.086], [-5.548, -3.859, -9.96], [-3.797, -8.832, -9.961], [-1.871, -4.042, -9.796], [-5.888, 1.462, -9.571], [-9.259, -4.657, -9.529], [-7.794, 0.095, -9.622], [-2.39, 1.421, -9.989], [-7.739, -6.894, -7.996], [-9.857, -2.795, -7.872], [-3.944, -1.427, -7.725], [-5.884, -8.452, -7.823], [-4.003, -6.924, -7.815], [-1.889, -2.695, -7.835], [-5.874, -2.82, -7.824], [-7.86, -1.448, -7.803], [-5.884, 2.965, -7.78], [-7.867, 4.349, -8.078], [-3.942, 0.032, -5.842], [-7.829, -5.569, -5.947], [0.006, -0.039, -5.939], [-3.912, -5.517, -5.886], [-7.829, -0.001, -5.883], [-5.892, -4.176, -5.867], [-5.888, 1.443, -5.892], [-1.932, -4.145, -5.9], [-1.94, 1.332, -5.833], [-9.811, -4.169, -5.886], [-5.881, -8.317, -3.921], [-5.881, -2.772, -3.921], [-9.802, -2.772, -3.921], [-1.96, -2.772, -3.921], [-5.881, 2.772, -3.921], [-3.921, -1.386, -3.921], [-7.841, -6.931, -3.921], [-7.841, 4.158, -3.921], [-3.921, -6.931, -3.921], [-7.841, -1.386, -3.921], [-3.921, -5.545, -1.96], [-3.921, 0.0, -1.96], [-7.841, 0.0, -1.96], [-11.762, -5.545, -1.96], [-7.841, -5.545, -1.96], [-1.96, 1.386, -1.96], [-5.881, -4.158, -1.96], [-9.802, -4.158, -1.96], [-1.96, -4.158, -1.96], [-5.881, 1.386, -1.96], [-1.96, -2.772, 0.0], [-5.881, -8.317, 0.0], [-5.881, 2.772, 0.0], [-9.802, -2.772, 0.0], [-5.881, -2.772, 0.0], [-3.921, -6.931, 0.0], [-3.921, -1.386, 0.0], [-7.841, -1.386, 0.0], [-7.841, 4.158, 0.0], [-7.841, -6.931, 0.0], [-11.762, -5.545, 1.96], [-3.921, -5.545, 1.96], [-7.841, -5.545, 1.96], [-7.841, 0.0, 1.96], [-3.921, 0.0, 1.96], [-1.96, -4.158, 1.96], [-1.96, 1.386, 1.96], [-5.881, 1.386, 1.96], [-9.802, -4.158, 1.96], [-5.881, -4.158, 1.96], [-9.802, -2.772, 3.921], [-1.96, -2.772, 3.921], [-5.881, -2.772, 3.921], [-5.881, 2.772, 3.921], [-5.881, -8.317, 3.921], [-7.841, 4.158, 3.921], [-3.921, -6.931, 3.921], [-7.841, -6.931, 3.921], [-7.841, -1.386, 3.921], [-3.921, -1.386, 3.921], [-7.858, 0.001, 5.859], [-0.001, -0.001, 5.893], [-3.903, 0.029, 5.828], [-7.844, -5.577, 5.952], [-3.933, -5.558, 5.921], [-9.79, -4.167, 5.91], [-1.982, -4.178, 5.839], [-5.889, -4.163, 5.897], [-5.882, 1.356, 5.863], [-1.951, 1.409, 5.893], [-3.911, -1.36, 7.744], [-5.855, -8.2, 7.796], [-7.867, 4.054, 7.794], [-7.835, -1.379, 7.806], [-5.854, 2.741, 7.83], [-2.026, -2.83, 7.798], [-9.834, -2.717, 7.857], [-5.871, -2.75, 7.854], [-3.918, -6.79, 7.983], [-7.859, -6.856, 8.011], [-3.744, 0.146, 9.605], [-2.176, -4.346, 9.646], [-7.786, 0.15, 9.686], [-5.596, -9.545, 9.735], [-7.779, 5.414, 9.773], [-5.761, 1.548, 9.946], [-9.957, -3.831, 9.987], [-5.465, -3.704, 10.046], [-9.198, -6.708, 10.455], [-7.672, -4.567, 10.586], [-3.152, -6.777, 10.685], [-5.469, -1.038, 11.197], [-2.843, -2.749, 11.452], [-8.402, -0.844, 11.776], [-3.866, 2.717, 11.841], [-2.357, 0.011, 11.916], [-4.958, -8.505, 11.984], [-7.508, 4.496, 12.04], [-6.681, -3.2, 12.337], [-4.047, -5.04, 12.431], [-6.889, 1.738, 12.652], [-6.479, -5.971, 12.621], [-9.351, -3.442, 12.75], [-4.63, 0.096, 13.481], [-1.452, -2.285, 13.538], [-3.779, -7.314, 13.572], [-4.32, -2.686, 13.827], [-9.172, -6.65, 13.78], [-1.852, -4.985, 13.832], [-6.998, -1.129, 14.06], [-4.048, -10.302, 13.995], [-6.679, -8.804, 14.18], [-7.107, -3.93, 14.63], [-2.519, -0.406, 14.703], [-4.554, -5.316, 14.855], [-5.397, 1.874, 14.986], [-7.51, 3.619, 15.138], [-9.57, -1.933, 15.098], [-6.917, -6.33, 15.959], [-9.544, -4.509, 15.919], [-4.309, -8.093, 16.111], [-2.335, -2.715, 16.142], [-4.855, -0.66, 16.168], [-7.677, 1.036, 16.094], [-2.554, -5.612, 16.976], [-0.527, 0.049, 16.983], [-5.134, -3.641, 16.878], [-3.071, 1.864, 17.127], [-7.633, -1.853, 16.994], [-5.645, 3.698, 16.986], [-2.932, -0.86, 18.159], [-5.059, -6.259, 18.087], [-5.739, 1.106, 18.082], [-7.652, -4.516, 17.945], [-8.161, 3.035, 18.018], [-10.071, -2.686, 17.919], [-4.77, -8.887, 19.148], [-2.917, -3.464, 19.089], [-7.475, -7.016, 19.191], [-5.478, -1.511, 19.098], [-10.07, -5.206, 19.126], [-8.194, 0.331, 19.12], [-3.009, -6.388, 20.06], [-1.019, -0.691, 20.08], [-5.664, -4.415, 19.98], [-3.607, 1.144, 20.067], [-8.223, -2.596, 20.043], [-6.277, 2.947, 20.042], [-3.437, -1.574, 21.043], [-5.47, -6.977, 21.052], [-6.159, 0.336, 21.035], [-8.176, -4.993, 21.307], [-8.877, 2.328, 21.212], [-10.468, -3.384, 21.4], [-5.34, -9.488, 22.184], [-3.439, -4.161, 22.111], [-8.05, -7.792, 22.239], [-5.982, -2.227, 22.05], [-10.57, -5.99, 22.16], [-8.672, -0.428, 22.172]]}, "structure_relaxed_in_r2scan": {"lattice_angstrom": [[-7.841, 5.545, 0.0], [-3.921, -11.089, 0.0], [-1.694, 2.02, 39.047]], "species": ["Hf", "Hf", "Hf", "Hf", "Hf", "Hf", "Cu", "Cu", "Cu", "Cu", "Cu", "Cu", "Hf", "Ge", "Hf", "Hf", "Hf", "Hf", "Si", "Si", "Si", "Hf", "Hf", "Hf", "Hf", "Si", "Ge", "Hf", "Ge", "Ge", "Ge", "Ge", "Si", "Si", "Hf", "Si", "Si", "Si", "Ge", "Hf", "Ge", "Ge", "Ge", "Si", "Ge", "Ge", "Si", "Ge", "Si", "Ge", "Si", "Si", "Ge", "Si", "Ge", "Si", "Si", "Si", "Si", "Si", "Ge", "Ge", "Ge", "Ge", "Ge", "Si", "Si", "Si", "Si", "Si", "Ge", "Ge", "Ge", "Ge", "Ge", "Si", "Si", "Si", "Si", "Si", "Ge", "Ge", "Ge", "Ge", "Ge", "Si", "Si", "Si", "Si", "Si", "Ge", "Ge", "Ge", "Ge", "Ge", "Si", "Si", "Si", "Si", "Si", "Ge", "Ge", "Ge", "Ge", "Ge", "Si", "Si", "Si", "Si", "Si", "Ge", "Ge", "Ge", "Ge", "Ge", "Si", "Si", "Si", "Si", "Si", "Ge", "Ge", "Ge", "Ge", "Ge", "Ge", "Si", "Ge", "Ge", "Si", "Si", "Si", "Si", "Ge", "Ge", "Si", "Ge", "Si", "Ge", "Si", "Ge", "Ge", "Ge", "Hf", "Si", "Hf", "Hf", "Ge", "Ge", "Ge", "Hf", "Si", "Ge", "Si", "Si", "Hf", "Hf", "Hf", "Si", "Si", "Cu", "Hf", "Hf", "Hf", "Hf", "Hf", "Hf", "Cu", "Cu", "Cu", "Cu", "Cu", "Cu", "Hf", "Hf", "Hf", "Hf", "Hf", "Hf", "Hf", "Hf", "Hf", "Hf", "Hf", "Hf", "Cu", "Cu", "Cu", "Cu", "Cu", "Cu", "Hf", "Hf", "Hf", "Hf", "Hf", "Hf", "Hf", "Hf", "Hf", "Hf", "Hf", "Hf", "Cu", "Cu", "Cu", "Cu", "Cu", "Cu", "Hf", "Hf", "Hf", "Hf", "Hf", "Hf"], "cartesian_positions_angstrom": [[-5.111, 0.161, -16.003], [-4.434, -7.346, -16.066], [-7.684, 2.258, -15.87], [-2.381, -1.603, -15.97], [-9.618, -3.538, -15.902], [-6.866, -5.199, -15.602], [-7.75, -0.231, -15.029], [-9.345, -6.179, -15.041], [-2.193, -4.309, -14.866], [-6.914, -8.018, -14.779], [-4.616, -9.698, -14.637], [-4.334, -5.336, -14.46], [-4.745, -2.641, -14.303], [-2.383, -6.819, -14.281], [-5.484, 2.286, -13.858], [-7.705, -2.607, -13.699], [-7.702, 4.498, -13.677], [-3.119, 0.154, -13.626], [-5.952, -0.325, -13.407], [-2.086, -2.478, -13.365], [-6.012, -4.661, -12.984], [-10.286, -3.712, -12.813], [-4.973, -7.207, -12.653], [-8.192, 1.111, -12.471], [-8.314, -6.124, -12.539], [-4.914, -10.018, -12.225], [-3.352, 2.45, -12.103], [-3.529, -4.264, -11.836], [-4.136, -1.636, -11.67], [-9.933, -1.219, -11.754], [-6.474, 3.05, -11.416], [-6.987, -1.362, -11.352], [-7.656, -3.798, -11.2], [-10.766, -5.674, -11.086], [-1.438, -1.32, -10.79], [-4.116, -0.163, -9.744], [-7.086, -6.108, -10.159], [-4.647, -6.117, -10.177], [-5.537, -3.841, -9.933], [-3.828, -8.74, -9.992], [-1.856, -4.047, -9.828], [-5.895, 1.462, -9.578], [-9.253, -4.49, -9.546], [-7.786, 0.079, -9.598], [-2.39, 1.429, -9.962], [-7.743, -6.925, -7.937], [-9.853, -2.779, -7.839], [-3.922, -1.421, -7.732], [-5.898, -8.467, -7.786], [-4.033, -6.906, -7.877], [-1.877, -2.717, -7.819], [-5.855, -2.811, -7.791], [-7.851, -1.45, -7.775], [-5.906, 2.956, -7.774], [-7.884, 4.368, -8.062], [-3.928, 0.029, -5.843], [-7.826, -5.562, -5.926], [0.005, -0.048, -5.926], [-3.916, -5.526, -5.888], [-7.824, 0.011, -5.867], [-5.89, -4.181, -5.853], [-5.877, 1.441, -5.891], [-1.941, -4.158, -5.895], [-1.928, 1.32, -5.812], [-9.817, -4.177, -5.88], [-5.881, -8.317, -3.921], [-5.881, -2.772, -3.921], [-9.802, -2.772, -3.921], [-1.96, -2.772, -3.921], [-5.881, 2.772, -3.921], [-3.921, -1.386, -3.921], [-7.841, -6.931, -3.921], [-7.841, 4.158, -3.921], [-3.921, -6.931, -3.921], [-7.841, -1.386, -3.921], [-3.921, -5.545, -1.96], [-3.921, 0.0, -1.96], [-7.841, 0.0, -1.96], [-11.762, -5.545, -1.96], [-7.841, -5.545, -1.96], [-1.96, 1.386, -1.96], [-5.881, -4.158, -1.96], [-9.802, -4.158, -1.96], [-1.96, -4.158, -1.96], [-5.881, 1.386, -1.96], [-1.96, -2.772, 0.0], [-5.881, -8.317, 0.0], [-5.881, 2.772, 0.0], [-9.802, -2.772, 0.0], [-5.881, -2.772, 0.0], [-3.921, -6.931, 0.0], [-3.921, -1.386, 0.0], [-7.841, -1.386, 0.0], [-7.841, 4.158, 0.0], [-7.841, -6.931, 0.0], [-11.762, -5.545, 1.96], [-3.921, -5.545, 1.96], [-7.841, -5.545, 1.96], [-7.841, 0.0, 1.96], [-3.921, 0.0, 1.96], [-1.96, -4.158, 1.96], [-1.96, 1.386, 1.96], [-5.881, 1.386, 1.96], [-9.802, -4.158, 1.96], [-5.881, -4.158, 1.96], [-9.802, -2.772, 3.921], [-1.96, -2.772, 3.921], [-5.881, -2.772, 3.921], [-5.881, 2.772, 3.921], [-5.881, -8.317, 3.921], [-7.841, 4.158, 3.921], [-3.921, -6.931, 3.921], [-7.841, -6.931, 3.921], [-7.841, -1.386, 3.921], [-3.921, -1.386, 3.921], [-7.86, 0.018, 5.844], [0.005, -0.008, 5.893], [-3.888, 0.029, 5.826], [-7.849, -5.583, 5.94], [-3.919, -5.554, 5.923], [-9.792, -4.174, 5.896], [-1.975, -4.155, 5.846], [-5.889, -4.179, 5.874], [-5.874, 1.349, 5.857], [-1.942, 1.405, 5.887], [-3.905, -1.364, 7.736], [-5.852, -8.205, 7.78], [-7.833, 4.075, 7.824], [-7.858, -1.378, 7.768], [-5.821, 2.748, 7.808], [-1.996, -2.825, 7.826], [-9.845, -2.72, 7.825], [-5.885, -2.715, 7.774], [-3.928, -6.783, 7.998], [-7.84, -6.838, 8.01], [-3.762, 0.149, 9.586], [-2.131, -4.379, 9.656], [-7.772, 0.086, 9.679], [-5.653, -9.548, 9.738], [-7.764, 5.49, 9.77], [-5.765, 1.534, 9.94], [-9.908, -3.823, 9.989], [-5.505, -3.656, 9.972], [-9.234, -6.707, 10.425], [-7.622, -4.644, 10.592], [-3.169, -6.82, 10.698], [-5.493, -1.013, 11.186], [-2.921, -2.783, 11.39], [-8.454, -0.858, 11.78], [-3.878, 2.745, 11.84], [-2.412, -0.018, 11.94], [-5.063, -8.497, 11.958], [-7.541, 4.48, 12.051], [-6.653, -3.203, 12.317], [-4.067, -5.068, 12.424], [-6.968, 1.714, 12.665], [-6.5, -5.959, 12.696], [-9.296, -3.5, 12.76], [-4.648, 0.083, 13.501], [-1.48, -2.309, 13.484], [-3.79, -7.432, 13.574], [-4.311, -2.702, 13.8], [-9.205, -6.632, 13.8], [-1.884, -4.992, 13.853], [-7.022, -1.147, 14.057], [-4.051, -10.261, 13.978], [-6.696, -8.819, 14.197], [-7.106, -3.88, 14.669], [-2.519, -0.417, 14.69], [-4.561, -5.37, 14.846], [-5.393, 1.898, 14.967], [-7.555, 3.613, 15.087], [-9.567, -1.935, 15.107], [-6.938, -6.339, 16.007], [-9.564, -4.499, 15.936], [-4.327, -8.105, 16.133], [-2.339, -2.701, 16.127], [-4.884, -0.684, 16.164], [-7.664, 1.03, 16.081], [-2.517, -5.582, 16.995], [-0.526, 0.046, 16.982], [-5.116, -3.652, 16.914], [-3.096, 1.861, 17.126], [-7.651, -1.83, 17.026], [-5.678, 3.732, 16.982], [-2.94, -0.823, 18.143], [-5.05, -6.25, 18.093], [-5.703, 1.155, 18.022], [-7.626, -4.488, 17.972], [-8.161, 3.013, 17.993], [-10.099, -2.669, 17.909], [-4.79, -8.894, 19.146], [-2.904, -3.419, 19.082], [-7.481, -7.034, 19.164], [-5.487, -1.492, 19.102], [-10.082, -5.204, 19.104], [-8.15, 0.343, 19.132], [-2.985, -6.334, 20.04], [-1.014, -0.685, 20.084], [-5.61, -4.385, 19.986], [-3.601, 1.158, 20.098], [-8.214, -2.578, 20.058], [-6.256, 2.966, 20.049], [-3.455, -1.53, 21.102], [-5.474, -6.981, 21.005], [-6.088, 0.338, 21.178], [-8.141, -5.033, 21.226], [-8.839, 2.339, 21.247], [-10.461, -3.364, 21.405], [-5.308, -9.508, 22.189], [-3.411, -4.143, 22.093], [-8.023, -7.778, 22.217], [-5.975, -2.22, 22.077], [-10.574, -5.966, 22.143], [-8.626, -0.412, 22.158]]}}, {"contact_face": "(001)", "contact_strains_percent": [1.4, -4.4], "area_angstrom2": 87.0, "formula": "Cu18Ge60Hf48Si61", "electron_barrier_eV": 0.64, "hole_barrier_eV": 0.4, "interface_energy_J_per_m2": 0.08, "rough_electron_barriers_at_the_semiconductors_upper_and_lower_faces_from_the_field_in_its_middle_eV": [0.52, 0.75], "k_mesh": [4, 2, 1], "largest_force_eV_per_angstrom": 0.087, "relaxation_settled": true, "thickest_mixed_layer_angstrom": 4.7, "contact_atoms": 66, "contact_atoms_over_3.6_angstrom_from_the_semiconductors": 30, "structure_from_the_learned_potential": {"lattice_angstrom": [[3.921, 5.545, 0.0], [-11.762, 5.545, 0.0], [-1.665, -0.289, 42.922]], "species": ["Cu", "Cu", "Cu", "Cu", "Cu", "Cu", "Cu", "Ge", "Cu", "Cu", "Si", "Si", "Hf", "Hf", "Hf", "Hf", "Si", "Hf", "Si", "Hf", "Hf", "Hf", "Ge", "Si", "Hf", "Ge", "Ge", "Si", "Ge", "Hf", "Si", "Ge", "Ge", "Si", "Si", "Ge", "Ge", "Ge", "Si", "Ge", "Si", "Si", "Si", "Ge", "Si", "Si", "Si", "Ge", "Ge", "Ge", "Ge", "Si", "Si", "Si", "Si", "Si", "Ge", "Ge", "Ge", "Ge", "Si", "Si", "Si", "Si", "Ge", "Ge", "Ge", "Ge", "Si", "Si", "Si", "Si", "Ge", "Ge", "Ge", "Ge", "Si", "Si", "Si", "Si", "Ge", "Ge", "Ge", "Ge", "Si", "Si", "Si", "Si", "Ge", "Ge", "Ge", "Ge", "Si", "Si", "Si", "Si", "Ge", "Ge", "Ge", "Ge", "Si", "Si", "Si", "Si", "Ge", "Ge", "Ge", "Ge", "Ge", "Si", "Si", "Ge", "Ge", "Si", "Ge", "Si", "Si", "Ge", "Si", "Ge", "Ge", "Si", "Ge", "Si", "Ge", "Si", "Ge", "Ge", "Si", "Ge", "Si", "Si", "Hf", "Hf", "Ge", "Ge", "Ge", "Ge", "Si", "Si", "Si", "Si", "Hf", "Hf", "Hf", "Hf", "Hf", "Hf", "Hf", "Hf", "Hf", "Hf", "Hf", "Hf", "Hf", "Hf", "Hf", "Hf", "Hf", "Hf", "Cu", "Cu", "Cu", "Cu", "Cu", "Cu", "Cu", "Cu", "Cu", "Hf", "Hf", "Hf", "Hf", "Hf", "Hf", "Hf", "Hf", "Hf", "Hf", "Hf", "Hf", "Hf", "Hf", "Hf", "Hf", "Hf", "Hf"], "cartesian_positions_angstrom": [[-5.302, 8.228, -17.62], [-2.658, 3.951, -17.481], [0.868, 6.639, -17.479], [-1.693, 7.366, -17.413], [0.566, 3.851, -17.441], [-11.406, 5.962, -17.126], [-8.304, 8.353, -17.117], [-5.299, 4.275, -16.945], [-8.862, 5.769, -16.685], [-1.053, 2.286, -16.41], [-6.662, 9.53, -16.023], [1.466, 2.22, -16.002], [-1.083, 5.297, -15.891], [-6.194, 6.642, -15.752], [-3.499, 8.507, -15.713], [2.18, 5.112, -15.622], [-3.724, 5.702, -15.594], [-3.509, 2.561, -15.324], [-8.054, 5.351, -14.293], [-8.335, 8.219, -14.098], [-0.168, 3.072, -13.975], [-10.691, 5.735, -13.943], [-1.749, 7.252, -13.87], [-5.534, 8.761, -13.852], [-5.479, 4.4, -13.7], [-2.678, 4.564, -13.6], [0.32, 5.74, -13.61], [-1.424, 0.899, -13.064], [-6.578, 6.772, -12.681], [-3.894, 6.942, -12.264], [1.827, 2.614, -11.928], [-8.217, 10.066, -11.92], [-7.676, 4.127, -11.907], [-1.942, 2.78, -11.604], [-4.011, 3.988, -11.525], [0.049, 4.224, -11.516], [-1.988, 7.105, -10.04], [-5.811, 6.931, -9.959], [-7.803, 5.529, -9.927], [-9.791, 6.897, -9.86], [-7.833, 11.035, -9.774], [-3.846, 5.513, -9.748], [-0.035, 5.699, -9.692], [-1.889, 1.394, -9.648], [-5.844, 8.291, -7.938], [-1.994, 8.311, -7.933], [-9.809, 8.301, -7.884], [-7.843, 4.188, -7.911], [0.011, 4.193, -7.811], [-7.819, 9.643, -7.842], [-3.938, 4.14, -7.782], [-1.946, 2.811, -7.755], [-7.838, 5.539, -5.91], [-3.927, 5.565, -5.866], [0.016, -0.023, -5.892], [0.0, 5.565, -5.859], [-5.881, 6.948, -5.917], [-1.964, 6.956, -5.919], [-9.798, 6.93, -5.898], [-1.942, 1.372, -5.85], [-5.881, 8.317, -3.921], [-5.881, 2.772, -3.921], [1.96, 2.772, -3.921], [-1.96, 2.772, -3.921], [-7.841, 4.158, -3.921], [-3.921, 4.158, -3.921], [-7.841, 9.703, -3.921], [0.0, 4.158, -3.921], [-7.841, 5.545, -1.96], [-3.921, 5.545, -1.96], [0.0, 0.0, -1.96], [0.0, 5.545, -1.96], [-5.881, 6.931, -1.96], [-1.96, 6.931, -1.96], [-9.802, 6.931, -1.96], [-1.96, 1.386, -1.96], [-5.881, 8.317, 0.0], [-5.881, 2.772, 0.0], [1.96, 2.772, 0.0], [-1.96, 2.772, 0.0], [-7.841, 4.158, 0.0], [-3.921, 4.158, 0.0], [-7.841, 9.703, 0.0], [0.0, 4.158, 0.0], [-7.841, 5.545, 1.96], [-3.921, 5.545, 1.96], [0.0, 0.0, 1.96], [0.0, 5.545, 1.96], [-5.881, 6.931, 1.96], [-1.96, 6.931, 1.96], [-9.802, 6.931, 1.96], [-1.96, 1.386, 1.96], [-5.881, 8.317, 3.921], [-5.881, 2.772, 3.921], [1.96, 2.772, 3.921], [-1.96, 2.772, 3.921], [-7.841, 4.158, 3.921], [-3.921, 4.158, 3.921], [-7.841, 9.703, 3.921], [0.0, 4.158, 3.921], [-7.851, 5.538, 5.902], [-3.936, 5.535, 5.896], [0.01, 0.013, 5.879], [0.001, 5.546, 5.862], [-5.888, 6.929, 5.898], [-1.973, 6.918, 5.862], [-9.788, 6.945, 5.905], [-1.962, 1.389, 5.884], [0.011, 4.131, 7.789], [-1.997, 8.306, 7.809], [-1.977, 2.781, 7.845], [-3.957, 4.143, 7.865], [-7.808, 9.743, 7.857], [-9.757, 8.338, 7.88], [-7.87, 4.15, 7.88], [-5.899, 8.292, 7.888], [0.006, 5.558, 9.684], [-1.996, 6.833, 9.683], [-11.723, 5.647, 9.787], [-1.965, 1.418, 9.818], [-5.916, 6.906, 9.891], [-3.961, 5.483, 9.874], [-9.757, 7.013, 9.904], [-7.875, 5.519, 9.884], [-0.071, 4.122, 11.56], [-1.99, 8.184, 11.622], [-7.76, 9.981, 11.827], [-3.917, 4.026, 11.817], [2.017, 2.989, 11.842], [-7.812, 4.111, 11.844], [-6.015, 8.32, 11.878], [-1.918, 2.574, 11.961], [-4.159, 7.175, 13.538], [2.616, 5.98, 13.705], [-0.084, 5.344, 13.682], [-1.543, 7.21, 13.777], [1.936, 2.627, 14.193], [-6.761, 7.727, 14.23], [-7.38, 4.605, 14.168], [-4.469, 4.428, 14.167], [-10.46, 5.217, 14.312], [-1.063, 3.123, 14.728], [-2.421, 5.343, 15.748], [-3.305, 2.112, 15.586], [-8.531, 6.403, 16.024], [-5.545, 5.942, 16.057], [-5.136, 8.98, 16.088], [-8.118, 9.47, 16.13], [0.249, 1.368, 16.169], [-2.246, 8.475, 16.04], [0.792, 4.545, 16.126], [-0.735, 6.486, 18.066], [-1.299, 3.345, 17.878], [-4.236, 4.01, 18.128], [-3.739, 7.047, 18.269], [2.318, 5.799, 18.317], [-10.287, 5.213, 18.378], [-6.796, 7.667, 18.276], [-7.278, 4.616, 18.332], [1.923, 2.713, 18.336], [-8.429, 6.524, 20.065], [-5.101, 8.831, 20.035], [-5.576, 5.927, 19.97], [-0.012, 1.726, 19.833], [-7.991, 9.324, 20.051], [-2.877, 2.245, 19.862], [0.374, 4.512, 19.735], [-2.051, 8.301, 20.006], [-2.368, 5.082, 19.834], [-7.236, 4.646, 21.757], [-3.836, 7.041, 21.744], [-4.195, 4.018, 21.597], [-10.294, 5.243, 21.687], [-6.79, 7.678, 21.915], [2.332, 5.805, 21.576], [1.871, 2.749, 21.687], [-0.7, 6.395, 21.559], [-1.135, 3.354, 21.661], [-8.69, 6.447, 23.886], [-4.983, 9.011, 23.941], [-5.54, 5.852, 24.229], [0.104, 1.529, 23.837], [-8.16, 9.627, 23.817], [-2.901, 2.084, 23.723], [0.663, 4.624, 23.817], [-1.968, 8.232, 23.621], [-2.466, 5.15, 23.742]]}, "structure_relaxed_in_r2scan": {"lattice_angstrom": [[3.921, 5.545, 0.0], [-11.762, 5.545, 0.0], [-1.659, -0.258, 43.008]], "species": ["Cu", "Cu", "Cu", "Cu", "Cu", "Cu", "Cu", "Ge", "Cu", "Cu", "Si", "Si", "Hf", "Hf", "Hf", "Hf", "Si", "Hf", "Si", "Hf", "Hf", "Hf", "Ge", "Si", "Hf", "Ge", "Ge", "Si", "Ge", "Hf", "Si", "Ge", "Ge", "Si", "Si", "Ge", "Ge", "Ge", "Si", "Ge", "Si", "Si", "Si", "Ge", "Si", "Si", "Si", "Ge", "Ge", "Ge", "Ge", "Si", "Si", "Si", "Si", "Si", "Ge", "Ge", "Ge", "Ge", "Si", "Si", "Si", "Si", "Ge", "Ge", "Ge", "Ge", "Si", "Si", "Si", "Si", "Ge", "Ge", "Ge", "Ge", "Si", "Si", "Si", "Si", "Ge", "Ge", "Ge", "Ge", "Si", "Si", "Si", "Si", "Ge", "Ge", "Ge", "Ge", "Si", "Si", "Si", "Si", "Ge", "Ge", "Ge", "Ge", "Si", "Si", "Si", "Si", "Ge", "Ge", "Ge", "Ge", "Ge", "Si", "Si", "Ge", "Ge", "Si", "Ge", "Si", "Si", "Ge", "Si", "Ge", "Ge", "Si", "Ge", "Si", "Ge", "Si", "Ge", "Ge", "Si", "Ge", "Si", "Si", "Hf", "Hf", "Ge", "Ge", "Ge", "Ge", "Si", "Si", "Si", "Si", "Hf", "Hf", "Hf", "Hf", "Hf", "Hf", "Hf", "Hf", "Hf", "Hf", "Hf", "Hf", "Hf", "Hf", "Hf", "Hf", "Hf", "Hf", "Cu", "Cu", "Cu", "Cu", "Cu", "Cu", "Cu", "Cu", "Cu", "Hf", "Hf", "Hf", "Hf", "Hf", "Hf", "Hf", "Hf", "Hf", "Hf", "Hf", "Hf", "Hf", "Hf", "Hf", "Hf", "Hf", "Hf"], "cartesian_positions_angstrom": [[-5.285, 8.203, -17.606], [-2.654, 3.966, -17.493], [0.862, 6.614, -17.475], [-1.713, 7.364, -17.432], [0.598, 3.837, -17.454], [-11.449, 5.927, -17.141], [-8.38, 8.367, -17.13], [-5.335, 4.294, -16.973], [-8.893, 5.721, -16.702], [-1.054, 2.29, -16.41], [-6.677, 9.478, -16.05], [1.42, 2.204, -15.995], [-1.07, 5.29, -15.868], [-6.218, 6.649, -15.768], [-3.505, 8.503, -15.69], [2.148, 5.124, -15.555], [-3.724, 5.717, -15.582], [-3.539, 2.599, -15.36], [-8.062, 5.332, -14.272], [-8.351, 8.213, -14.074], [-0.164, 3.033, -13.931], [-10.713, 5.717, -13.994], [-1.696, 7.261, -13.832], [-5.528, 8.765, -13.842], [-5.511, 4.404, -13.698], [-2.704, 4.558, -13.596], [0.346, 5.69, -13.55], [-1.376, 0.838, -12.978], [-6.565, 6.793, -12.671], [-3.883, 6.965, -12.276], [1.847, 2.674, -11.897], [-8.172, 10.05, -11.882], [-7.686, 4.122, -11.869], [-1.945, 2.773, -11.604], [-4.026, 3.995, -11.534], [0.029, 4.21, -11.469], [-1.993, 7.126, -10.033], [-5.794, 6.945, -9.94], [-7.8, 5.551, -9.898], [-9.783, 6.929, -9.849], [-7.805, 11.044, -9.742], [-3.839, 5.534, -9.729], [-0.052, 5.707, -9.664], [-1.885, 1.377, -9.644], [-5.835, 8.293, -7.919], [-1.996, 8.301, -7.918], [-9.804, 8.316, -7.867], [-7.836, 4.188, -7.891], [0.012, 4.196, -7.795], [-7.809, 9.648, -7.818], [-3.94, 4.122, -7.785], [-1.94, 2.809, -7.754], [-7.837, 5.543, -5.903], [-3.923, 5.557, -5.869], [0.018, -0.017, -5.882], [0.001, 5.569, -5.852], [-5.875, 6.944, -5.912], [-1.967, 6.952, -5.907], [-9.796, 6.936, -5.894], [-1.939, 1.376, -5.848], [-5.881, 8.317, -3.921], [-5.881, 2.772, -3.921], [1.96, 2.772, -3.921], [-1.96, 2.772, -3.921], [-7.841, 4.158, -3.921], [-3.921, 4.158, -3.921], [-7.841, 9.703, -3.921], [0.0, 4.158, -3.921], [-7.841, 5.545, -1.96], [-3.921, 5.545, -1.96], [0.0, 0.0, -1.96], [0.0, 5.545, -1.96], [-5.881, 6.931, -1.96], [-1.96, 6.931, -1.96], [-9.802, 6.931, -1.96], [-1.96, 1.386, -1.96], [-5.881, 8.317, 0.0], [-5.881, 2.772, 0.0], [1.96, 2.772, 0.0], [-1.96, 2.772, 0.0], [-7.841, 4.158, 0.0], [-3.921, 4.158, 0.0], [-7.841, 9.703, 0.0], [0.0, 4.158, 0.0], [-7.841, 5.545, 1.96], [-3.921, 5.545, 1.96], [0.0, 0.0, 1.96], [0.0, 5.545, 1.96], [-5.881, 6.931, 1.96], [-1.96, 6.931, 1.96], [-9.802, 6.931, 1.96], [-1.96, 1.386, 1.96], [-5.881, 8.317, 3.921], [-5.881, 2.772, 3.921], [1.96, 2.772, 3.921], [-1.96, 2.772, 3.921], [-7.841, 4.158, 3.921], [-3.921, 4.158, 3.921], [-7.841, 9.703, 3.921], [0.0, 4.158, 3.921], [-7.854, 5.532, 5.899], [-3.939, 5.533, 5.889], [0.008, 0.01, 5.872], [-0.0, 5.542, 5.859], [-5.891, 6.926, 5.894], [-1.975, 6.917, 5.86], [-9.79, 6.943, 5.899], [-1.966, 1.387, 5.869], [0.004, 4.129, 7.784], [-1.991, 8.294, 7.809], [-1.983, 2.78, 7.81], [-3.959, 4.146, 7.855], [-7.811, 9.73, 7.837], [-9.765, 8.334, 7.868], [-7.865, 4.135, 7.871], [-5.902, 8.282, 7.884], [-0.001, 5.543, 9.687], [-1.999, 6.829, 9.688], [-11.742, 5.641, 9.739], [-1.978, 1.411, 9.757], [-5.92, 6.894, 9.89], [-3.959, 5.479, 9.864], [-9.765, 6.991, 9.879], [-7.881, 5.505, 9.856], [-0.076, 4.086, 11.544], [-1.978, 8.197, 11.599], [-7.787, 10.001, 11.791], [-3.906, 4.008, 11.802], [2.013, 2.958, 11.809], [-7.824, 4.109, 11.846], [-6.064, 8.329, 11.851], [-1.918, 2.528, 11.899], [-4.13, 7.254, 13.549], [2.643, 5.993, 13.669], [-0.069, 5.328, 13.664], [-1.484, 7.206, 13.749], [1.994, 2.635, 14.184], [-6.81, 7.715, 14.196], [-7.449, 4.644, 14.167], [-4.405, 4.451, 14.152], [-10.429, 5.197, 14.326], [-1.064, 3.161, 14.773], [-2.388, 5.372, 15.759], [-3.295, 2.137, 15.629], [-8.54, 6.405, 16.082], [-5.572, 5.963, 16.004], [-5.173, 8.989, 16.096], [-8.097, 9.474, 16.16], [0.267, 1.384, 16.157], [-2.263, 8.497, 15.977], [0.828, 4.546, 16.102], [-0.718, 6.514, 18.044], [-1.28, 3.382, 17.873], [-4.236, 4.025, 18.05], [-3.726, 7.048, 18.192], [2.314, 5.831, 18.273], [-10.321, 5.228, 18.379], [-6.769, 7.649, 18.276], [-7.281, 4.589, 18.268], [1.927, 2.75, 18.34], [-8.453, 6.481, 20.038], [-5.086, 8.854, 20.04], [-5.522, 5.862, 19.957], [-0.007, 1.728, 19.852], [-8.0, 9.358, 20.058], [-2.872, 2.257, 19.888], [0.386, 4.548, 19.769], [-2.059, 8.306, 20.0], [-2.387, 5.132, 19.856], [-7.226, 4.635, 21.796], [-3.827, 7.051, 21.773], [-4.196, 4.009, 21.646], [-10.285, 5.219, 21.766], [-6.808, 7.671, 21.924], [2.346, 5.821, 21.626], [1.881, 2.727, 21.74], [-0.708, 6.433, 21.62], [-1.132, 3.373, 21.718], [-8.663, 6.437, 23.953], [-4.999, 8.979, 23.94], [-5.528, 5.859, 24.174], [0.116, 1.513, 23.875], [-8.157, 9.588, 23.861], [-2.885, 2.106, 23.763], [0.655, 4.636, 23.836], [-1.972, 8.254, 23.696], [-2.461, 5.179, 23.773]]}}], "notes_on_the_results": {"notes": ["the chemical potentials given are in the middle of the range that the two crystals allow; the search could add or remove atoms at those, as if from a reservoir, and the interface energy includes what that gained; had the two crystals been their only source, with pure elements left over, the same cells would give about 0.0 J/m², or less if those elements reacted in turn", "in all of its cells the two crystals have mixed, so the interface isn't abrupt: the barrier there is that of the mixed layer found, and not of the contact's own crystal and face, and the interface energy includes the heat of that reaction, as far as this thin cell and short search let it go"]}, "run_times": ["structure search with the learned potential PET-MAD, 7 runs (164 to 221 atoms): 788 to 999 s each on 16 vCPUs (AMD EPYC).", "r²SCAN relaxation in our DFT code, 2 runs (178 to 187 atoms): 299 to 710 s each on 16 vCPUs (Intel Xeon).", "r²SCAN single point in our DFT code (178 atoms): 993 s on 60 vCPUs (AMD EPYC).", "r²SCAN relaxation in our DFT code (215 atoms): 288 s on 60 vCPUs (AMD EPYC).", "r²SCAN single point in our DFT code, 2 runs (187 to 215 atoms): 127 to 303 s each on 60 vCPUs (AMD EPYC)."]}